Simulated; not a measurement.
{"formula": "Y4Pd3Sn", "space_group": "Pmm2", "property": "optical response and colour of a metal", "method": {"name": "r²SCAN", "program": "dft", "known_error": "In our tests on 21 metals, its reflectance near 633 nm missed the measured one by 4 percentage points in the median, but by 19 to 28 in copper, TiN and AuAl₂, and in an earlier test by 38 in VN."}, "notes": ["The spectrum is that of independent particles, without local fields or spin–orbit coupling. The free electrons' damping isn't calculated, but taken as 0.1 eV. The transitions between bands are smeared by 0.1 eV, and their lifetimes, which would smooth peaks and dips, are left out.", "A reflectance is a flat surface's at normal incidence, and the colour is that of its mirror reflection in daylight. They and ε are means over polarisations. The film is free-standing and has that mean ε, and the sunlight is AM1.5G. The sphere is far smaller than the wavelength, and a value for a range is a mean over photon energy.", "The lowest plasmon is taken as the first energy at which ε₁ rises through zero with an ε₂ under 2, or under 5 if that zero is sharp. The strongest peak of energy loss can lie far higher. Over 8 eV ε₁ often grazes zero, so the plasmon can be many eV wide, and another zero could have counted. Its energy hasn't been tested against measurement."], "values": {"unscreened_plasma_energy_of_free_electrons_eV": 3.31, "least_unscreened_plasma_energy_over_polarisations_eV": 1.87, "polarisation_of_plasmon_and_onset": "along a", "lowest_plasmon_eV": 12.04, "interband_onset_eV": null, "reflectance_percent": {"450 nm": 44, "550 nm": 49, "633 nm": 52, "650 nm": 54}, "permittivity_at_633_nm": {"ε1": -3.1, "ε2": 14}, "interband_ε2": {"0.5 eV": 38, "0.75 eV": 29, "1 eV": 34, "1.25 eV": 26, "1.5 eV": 22, "2 eV": 13, "3 eV": 8.7, "5 eV": 6.5}, "plasmonic_quality_−ε1/ε2_at_633_nm": 0.22, "colour_CIELAB": {"L*": 75, "a*": -1, "b*": 5, "C*": 5}, "sunlight_absorbed_by_an_opaque_piece_percent": 45, "daylight_through_a_10_nm_film_percent": 33, "width_of_hyperbolic_range_eV": 0.0, "absorption_of_a_small_sphere_in_water_um2_per_um3": {"400 to 700 nm": 22, "700 to 1350 nm": 6.3}, "mean_interband_ε2_from_800_to_2500_nm": 29}, "structure": {"cell": {"a": 3.907, "b": 4.526, "c": 10.744}, "sites": [["Y", "1a", 0, 0, 0], ["Y", "1b", 0, 0.5, 0.2985], ["Y", "1c", 0.5, 0, 0.51], ["Y", "1d", 0.5, 0.5, 0.7719], ["Pd", "1a", 0, 0, 0.7265], ["Pd", "1b", 0, 0.5, 0.5637], ["Pd", "1c", 0.5, 0, 0.2335], ["Sn", "1d", 0.5, 0.5, 0.0663]], "relaxed_in": "r²SCAN", "starting_structure": "a guess, made by putting other elements into a known structure and scaling its cell"}, "ground_state": {"method": "r²SCAN", "program": "dft", "energy_above_hull_meV_per_atom": 47, "magnetic_order": "none"}, "notes_on_the_results": {"notes": ["The free electrons' plasma energy is 3.31 eV (4.1 along a, 3.6 along b and 1.9 along c). The plasmon is given for light polarised along a, where the crystal conducts best. That polarisation's ε₁ first rises through zero at 3.27 eV, but with an ε₂ of 7.2 that is too damped to count as a plasmon. The lowest zero that is sharp, or has little loss, is the plasmon at 12.04 eV.", "For light polarised along a, the ε₂ of the transitions between bands is already over 1 at 0.3 eV, the lowest energy that is looked at, so no onset is given. A clear window, in which it stays under 1 just above the plasmon, is looked for only where the plasmon lies under 5 eV.", "At 633 nm, by axis, ε is −1.9 + 13i along a, −2.1 + 11i along b and −5.3 + 18i along c. Depending on the polarisation, it reflects 49% along a, 48% along b and 58% along c, a contrast of 10 points.", "The absorption of a small sphere of it in water has no strong, clear peak between 0.5 and 5 eV, but rises to 68 μm² per μm³ by 5 eV. The sphere's plasmon needs ε₁ near −3.5 and a small ε₂.", "From 2.07 eV to 3.26 eV, ε₁ is negative for one polarisation and positive for another, and that is the widest of several such stretches. But to count as hyperbolic it has to be larger in size than ε₂ in both, and no such range is 0.05 eV wide. Within that stretch it comes nearest at 3.08 eV, where ε is −1.2 + 8.0i along a, 2.1 + 9.0i along b and 0.10 + 8.5i along c."]}, "run_times": {"this_property": ["r²SCAN single point with independent-particle optics (8 atoms, 324 k-points, 162-point k-mesh for the optics, 147 bands, k·p interpolation between the k-points): 2.5 min on 4 vCPUs (AMD EPYC)."]}}